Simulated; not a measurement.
{"formula": "Mg5(BO3)3F", "space_group": "Pnma", "property": "point defect", "of": {"defect": "F on O's site", "site": ["O", "8d", 0.0079, 0.1352, 0.8112]}, "method": {"name": "r²SCAN supercell at one k-point, searched from several starting structures in PBEsol, corrected for its size, and set against HSE06's band edges", "program": "VASP 6.6.1, with our DFT code for the band edges and the permittivity, and pydefect 0.10.1 for the correction", "known_error": "This sort of defect wasn't checked systematically, but donors' levels deeper than 0.1 eV were 0.4 eV from measured ones on average, and anion vacancies' 0.6 eV; formation energies were 0.5 eV off for Schottky and Frenkel pairs, nearly all in halides, and a like calculation of neutral oxygen vacancies was 0.8 eV off."}, "notes": ["The remaining notes are on the crystal's structure and ground state.", "The gap in r²SCAN is typically 20 to 30% too narrow, by our tests."], "caution": "Some of these results are doubtful; see the notes after them.", "values": {"host_band_gap_eV": 7.27, "stable_charges": [1, -1], "transition_levels": [{"charges": "+1/-1", "above_valence_band_eV": 5.01, "below_conduction_band_eV": 2.26}], "formation_energy_with_fermi_level_at_valence_band_top_eV": {"+1": -2.59, "0": 2.79, "-1": 7.43}, "formation_energy_with_fermi_level_in_mid_gap_eV": 1.04, "growth_for_these_energies": {"favours_the_defect": "most", "chemical_potentials_from_elements_at_0_K_eV": {"F": -5.16, "O": -4.58}, "in_equilibrium_with": ["solid Mg₃(BO₃)F₃ from the Materials Project", "solid B₆O from the Materials Project", "solid MgO from the Materials Project"]}, "opposite_growth": {"chemical_potentials_from_elements_at_0_K_eV": {"F": -3.54, "O": -1.1}, "in_equilibrium_with": ["O₂ gas at 1000 K and 1 bar", "solid Mg₃(BO₃)₂ from the Materials Project", "solid MgO from the Materials Project"], "adds_to_formation_energy_eV": 1.85}, "capture_of_a_carrier": {"charge_before": -1, "captures": "hole", "zero_phonon_line_eV": 4.65, "relaxation_energy_eV": 1.98, "mean_phonon_energy_meV": 114, "huang_rhys_factor": 17.4, "classical_barrier_to_nonradiative_capture_eV": 0.9, "emission_peak_if_radiative_eV": 2.67, "emission_width_at_300_K_eV": 1.13}}, "structure": {"cell": {"a": 10.046, "b": 14.822, "c": 4.528}, "sites": [["Mg", "4c", 0.0808, 0.25, 0.0027], ["Mg", "8d", 0.1312, 0.0571, 0.4996], ["Mg", "8d", 0.1515, 0.6487, 0.4891], ["B", "4c", 0.2223, 0.25, 0.4538], ["B", "8d", 0.0743, 0.576, 0.0354], ["O", "4c", 0.2537, 0.25, 0.7486], ["O", "8d", 0.0079, 0.1352, 0.8112], ["O", "8d", 0.0542, 0.5546, 0.7431], ["O", "8d", 0.1845, 0.5455, 0.194], ["O", "8d", 0.2007, 0.171, 0.2975], ["F", "4c", 0.4427, 0.25, 0.1849]], "relaxed_in": "r²SCAN", "starting_structure": "a calculated one from the Materials Project"}, "ground_state": {"method": "r²SCAN", "program": "our DFT code", "energy_above_hull_meV_per_atom": 0, "magnetic_order": "none"}, "notes_on_the_results": {"notes": ["Charges from +1 to −1 were calculated, in a supercell of 144 atoms whose images lie 9.1 Å apart. There, at one mean-value k-point, away from Γ, VASP relaxed twelve defect structures with PBEsol, and then, with r²SCAN, the best at each charge that the defect held. A relaxation stops, often at its first step in the second functional, once it is predicted to gain under 4 meV more in the first or 8 meV in the second, and that gain is counted. One that runs out of steps may have up to 50 meV left. The size correction (after Kumagai and Oba) uses a static permittivity of 6.5 to 7.2 by axis. Of three sites it is on the one that is lowest at a charge of +1, by 0.14 and 0.26 eV in PBEsol. Its other charges were started only there, and on another site its levels may differ. Of the five sites that O has, only three were calculated.", "Aligned by the mean electrostatic potential, HSE06's valence-band top lies 0.90 eV below r²SCAN's, and its conduction-band bottom 0.21 eV above r²SCAN's, whose gap is 6.15 eV with the supercell's settings. Unless it is said below, a deep level stays put while those edges move, so its depth changes by that edge's shift.", "The level (+1/−1) takes more than one electron at once (negative U), and there the charge 0 lies 0.37 eV higher.", "At a charge of +1, it has 1 B at 1.50 Å and 2 Mg at 2.19 to 2.31 Å, where O had 1 B at 1.39 Å and 2 Mg at 2.04 to 2.11 Å. At a charge of −1, it has 3 Mg at 1.95 to 2.21 Å, where O had 1 B at 1.39 Å and 3 Mg at 2.04 to 2.21 Å (of which 1 B is now 2.46 Å away), and lies 0.4 Å off the site, and one B atom has moved 0.8 Å away from the defect's site.", "At a charge of −1 the defect can capture a hole from the valence-band top, which frees 4.65 eV. The atoms then move, by 1.7 amu^½ Å in mass-weighted distance, and give 1.98 eV to phonons, so the emission peaks at 2.67 eV. Of that relaxation, 0.34 eV is the correction for the cell's size, mostly for the ions' polarisation beyond it. The motion and its forces are only those within the cell. By the forces that set off that motion, the phonons' mean energy is 114 meV, and so the Huang–Rhys factor is 17. That makes the band 1.12 eV wide at half its height in the cold, and 1.13 eV at 300 K. The two states' parabolas cross 0.90 eV up, which is the classical barrier to capture without light. Any error in HSE06's gap passes into these energies. This capture is at the level (0/−1), 4.65 eV above the valence-band top and 2.62 eV below the conduction-band bottom. That isn't among the levels above, since the state at a charge of 0 misses being stable by 0.37 eV where it comes nearest. In that state, with one unpaired electron and 53% of the atoms' spin on one B and one O, it has 3 Mg at 1.99 to 2.18 Å and 1 B at 2.35 Å, where O had 1 B at 1.39 Å and 3 Mg at 2.04 to 2.21 Å, and lies 0.3 Å off the site, and one B atom has moved 0.7 Å away from the defect's site. Stiff modes rule the phonons' mean energy, so the Huang–Rhys factor is a lower bound. The hole is taken from its band's edge, though by this method it first traps itself in this crystal, by 0.96 eV, which would lower the zero-phonon line by as much. In our tests in GaN, this method's emission peaks were 0.15 to 0.9 eV too low.", "F₂ and O₂ are taken as no richer than at 1000 K and 1 bar, and all else is at 0 K. With the Fermi level less than 2.59 eV above the valence-band top its energy is below zero, so it would form until it had pushed the Fermi level back.", "Only the nearest neighbours are listed, so longer bonds may be left out. HSE06 often makes so wide a gap too narrow, by a few tenths of an eV or, in the widest, by over 2 eV, so levels may lie further from one edge or both than is given, and one just inside the true gap may be missed. The edges' error also passes into the formation energies of charged states, and of those with a shallow or localised carrier."]}, "run_times": {"this_property": ["Our DFT code, r²SCAN single point (72 atoms, 16 k-points): 11 s on 16 vCPUs (AMD EPYC).", "Our DFT code, HSE06 single point with band energies (72 atoms, 8 k-points, bands at 1 k-point): 3.1 min on 32 vCPUs (AMD EPYC).", "Our DFT code, r²SCAN single point with band energies (72 atoms, 32 k-points, bands at 4 k-points): 20 s on 16 vCPUs (AMD EPYC).", "Our DFT code, r²SCAN DFPT Γ-point phonons, permittivity and Born charges with their ground state (72 atoms, 16 k-points, further k-points of its own for the field's response): 5.1 min on 16 vCPUs (AMD EPYC).", "pydefect, finite-size charge corrections, 12 runs: 2 to 3 s each on 4 vCPUs (AMD EPYC), summing to 32 s.", "Its runs, timed or not, include those on the perfect crystal, and any on an element, but not those behind its hull of competing phases."]}}